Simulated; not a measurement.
{"formula": "Na2ZnSn3", "space_group": "Cm", "property": "Bader charges", "method": {"name": "r²SCAN, with Bader's analysis of the density", "program": "our DFT code", "known_error": "In our tests on over 100 crystals, our DFT code's and VASP's mean charges of an element differed by 0.01 e in the median, and by about 0.3 e at most, in perchlorates, where our DFT code's match a calculation with all the electrons."}, "notes": ["Sites are numbered by element in the order of the structure's list, and are given only where an element's atoms differ by 0.05 e or more.", "A Bader charge is not an oxidation state: in a salt it's usually smaller, and in an alloy it also counts how the atoms share the space.", "Our own script averages the atoms' charges, and gives any maximum of the density on a bond between two like atoms of a non-metal or metalloid to those atoms.", "Electrons between the atoms, as in an electride, count as an atom's unless the density has a maximum there.", "The values leave out spin–orbit coupling."], "values": {"mean_charges_e": {"Na": 0.83, "Zn": -0.12, "Sn": -0.51}, "charges_of_unlike_sites_e": {"Sn1": -0.5, "Sn2": -0.48, "Sn3": -0.56}, "mean_basin_volumes_Å3": {"Na": 10.7, "Zn": 23.3, "Sn": 37.4}}, "structure": {"cell": {"a": 11.189, "b": 4.899, "c": 7.917, "beta": 133.73}, "sites": [["Na", "2a", 0, 0, 0], ["Na", "2a", 0.1261, 0, 0.6371], ["Zn", "2a", 0.3884, 0, 0.2251], ["Sn", "2a", 0.4052, 0, 0.5879], ["Sn", "2a", 0.6998, 0, 0.4047], ["Sn", "2a", 0.7329, 0, 0.0604]], "relaxed_in": "r²SCAN", "starting_structure": "a calculated one from the Alexandria database"}, "ground_state": {"method": "r²SCAN", "program": "our DFT code", "energy_above_hull_meV_per_atom": 25, "magnetic_order": "none"}, "run_times": {"this_property": ["Our DFT code, r²SCAN single point with Bader charges (6 atoms, 576 k-points): 39 s on 4 vCPUs (Intel Xeon)."]}}